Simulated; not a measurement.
{"formula": "In2CrF4", "space_group": "I4/mmm", "property": "plasma frequency and Fermi velocity", "method": {"name": "r²SCAN+U (U = 1 eV on Cr)", "program": "The DFT code and BoltzTraP2 26.3.1", "known_error": "In our tests on 28 metals, its plasma frequencies missed the measured ones by 13% in the median and were mostly too high, most of all in the magnets Fe and FeSn, at 1.7 and 2.6 times the measured."}, "notes": ["BoltzTraP2 interpolated the bands from 161 irreducible k-points. The sums over the Fermi surface are at 300 K, without spin–orbit coupling. The plasma frequency is Drude's, unscreened. All electrons are taken to have one mean free path λ, which isn't calculated. Correlations that make electrons heavier are left out.", "These figures depend on the U, and this method can leave a real Mott insulator metallic.", "These are the figures of the magnetic order that is given, and can change much with that order.", "The remaining notes are on the crystal's structure and ground state.", "r²SCAN+U can choose the wrong magnetic order, or give one to a crystal that really has none."], "caution": "The crystal's structure or ground state is in some doubt; see the notes after the results.", "values": {"plasma_frequency_eV": 2.17, "rms_fermi_velocity_1e5_m_per_s": 4.01, "resistivity_times_mean_free_path_1e-16_ohm_m2": 43.2, "lowest_plasma_frequency_eV": 1.9, "highest_plasma_frequency_eV": 2.29, "resistivity_times_mean_free_path_along_best_axis_1e-16_ohm_m2": 38.3, "resistivity_times_mean_free_path_along_worst_axis_1e-16_ohm_m2": 58.1, "spin_polarisation_of_current_percent": 46}, "structure": {"cell": {"a": 4.195, "c": 13.849}, "sites": [["In", "4e", 0, 0, 0.3512], ["Cr", "2a", 0, 0, 0], ["F", "4c", 0, 0.5, 0], ["F", "4e", 0, 0, 0.1411]], "relaxed_in": "r²SCAN+U (U = 1 eV on Cr)", "starting_structure": "a calculated one from the Alexandria database"}, "ground_state": {"method": "r²SCAN+U", "program": "dft", "energy_above_hull_meV_per_atom": 179, "magnetic_order": "ferromagnetic", "kind_of_order_is_decided_in_this_method": false}, "notes_on_the_results": {"notes": ["The plasma frequency is 2.29 eV in the ab plane and 1.90 along c, with a root mean square of 2.17.", "The resistivity times λ is 38.3 × 10⁻¹⁶ Ω m² in the ab plane and 58.1 along c, with a harmonic mean of 43.2.", "The mean plasma frequency is 1.85 eV for the majority spin and 1.13 eV for the minority spin, which add in squares. In these sums the two spins have 0.13 and 0.06 states per eV and atom, with root-mean-square velocities of 4.16 and 3.67 × 10⁵ m/s. With one relaxation time, the current's spin polarisation is 46%, in favour of the majority spin.", "The remaining notes are on the crystal's structure and ground state.", "The magnetic order is undecided, since the lowest states are too close to rank with confidence.", "The crystal comes out as a metal with its U, which suits insulators: a U favours moments, and an order of charges or orbitals that would open a gap can be missed."]}, "run_times": {"this_property": ["r²SCAN+U single point with band energies, 3 runs (7 atoms, 784 k-points, spin-polarised): from 11 s (bands at 65 k-points) to 25 s (bands at 320 k-points) on 16 vCPUs (Intel Xeon), summing to 53 s.", "BoltzTraP2, band interpolation and Boltzmann transport, 2 runs (7 atoms, 5 bands): 4 s (65 irreducible k-points) and 6 s (161 irreducible k-points) on 4 vCPUs (Intel Xeon).", "Together these used 15 vCPU-minutes."]}}